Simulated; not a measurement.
{"formula": "GdC2", "space_group": "I4/mmm", "property": "Mössbauer parameters", "of": {"nucleus": "155Gd"}, "method": {"name": "r²SCAN", "program": "dft", "known_error": "In our tests its isomer shifts missed 17 measured ones by 0.02 mm/s on average, of a range of 0.7."}, "notes": ["The parameters are for atoms at rest. Velocities are for the γ ray of 86.5 keV. The coupling is eQVzz, for the ground level's tabulated quadrupole moment Q of +1270 mb (Stone, IAEA, INDC(NDS)-0833, 2021).", "The isomer shift is against a source in SmPd₃, from the density at the nucleus by a straight line that is fitted to the measured shifts of 17 sites. Thirteen of those sites are in closely related silicides, and none is in an oxide. In our tests on three metals, Vzz was 0.4 to 1.6 times the measured one.", "Spin–orbit coupling is left out, which can move the gradients at and beside Gd. In our tests it moved some heavy elements' by next to nothing, and Bi's in Bi₂Se₃ by over half.", "The gradients are those of the magnetic state, whose order, uneven filling of the orbitals or slight distortion can give a site a gradient or an asymmetry that the structure's symmetry forbids.", "The remaining notes are on the crystal's structure and ground state.", "A real form can lie above another if it is made at high pressure or temperature. DFT can also misrank two forms, as r²SCAN puts rutile above anatase, and hcp Co above bcc.", "r²SCAN can choose the wrong magnetic order in a metal."], "caution": "The crystal's structure or ground state is in some doubt; see the notes after the results.", "structure": {"cell": {"a": 3.723, "c": 6.266}, "sites": [["Gd", "2a", 0, 0, 0], ["C", "4e", 0, 0, 0.397]], "relaxed_in": "r²SCAN", "starting_structure": "a calculated one from the Materials Project"}, "values": {"sites": {"Gd": {"isomer_shift_mm_per_s": 0.61, "quadrupole_coupling_mm_per_s": -10.57, "Vzz_1e21_V_per_m2": -24.0, "asymmetry": 0, "Vzz_axis": "along c (towards a neighbouring C)"}}}, "ground_state": {"method": "r²SCAN", "program": "dft", "energy_above_hull_meV_per_atom": 31, "magnetic_order": "antiferromagnetic"}, "notes_on_the_results": {"notes": ["No hyperfine field is given, since in our tests at Eu and Gd its contact part was 3 to 8 times the whole measured field.", "The remaining notes are on the crystal's structure and ground state.", "The crystal lies 31 meV per atom above another structure of this formula, one from our own calculations in space group Immm."]}, "run_times": {"this_property": ["r²SCAN single point with electric field gradients, 2 runs (6 atoms, spin-polarised): 10 s (2,016 k-points) and 18 s (4,356 k-points) on 16 vCPUs (AMD EPYC)."]}}